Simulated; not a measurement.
{"formula": "Ce2SiBr2", "space_group": "R-3m", "property": "magnetic ordering temperature, exchange couplings and magnons", "method": {"name": "r²SCAN+rVV10 fit to collinear orders' energies, with a classical Monte Carlo", "program": "The DFT code and UppASD 6.0.2", "known_error": "Our tests had too few crystals with such spins to give its error."}, "notes": ["These values belong to the calculated collinear order, which may well not be the real one, and another order would have others.", "The Curie–Weiss temperature is much rougher than an ordering temperature, and can have the wrong sign where couplings compete.", "With the same couplings, quantum spins S would have mean-field and Curie–Weiss temperatures (S + 1)/S times as large as these classical ones.", "The remaining notes are on the crystal's structure and ground state.", "r²SCAN leaves the 4f electron of trivalent Ce at the Fermi level, which can make an insulator a metal. A partly filled 4f shell has several states in r²SCAN, and a calculation can end in one that is up to 0.1 eV per atom above the lowest.", "Beside the open 4f shell of trivalent Ce, Eu or Yb, the gap in r²SCAN+rVV10 usually opens at the 4f levels, and was 4 to 8 times too narrow in our tests on five oxides.", "r²SCAN+rVV10 can choose the wrong magnetic order, or give one to a crystal that really has none."], "caution": "Some of these results are doubtful; see the notes after them.", "values": {"neel_temperature_K": null}, "structure": {"cell": {"a": 4.322, "c": 29.783}, "sites": [["Ce", "6c", 0, 0, 0.3899], ["Si", "3a", 0, 0, 0], ["Br", "6c", 0, 0, 0.2174]], "relaxed_in": "r²SCAN+rVV10", "starting_structure": "a calculated one from the Open Quantum Materials Database"}, "ground_state": {"method": "r²SCAN+rVV10", "program": "dft", "energy_above_hull_meV_per_atom": 11, "magnetic_order": "antiferromagnetic", "kind_of_order_is_decided_in_this_method": false}, "notes_on_the_results": {"notes": ["The fit is too poor for any of the figures below to be given as a value. Such a misfit comes from couplings of more than two spins, from orbitals that are filled differently in different orders, or from longer couplings than could be fitted.", "The couplings are from the energies of collinear orders, with the relaxed crystal held. 16 runs were made, in cells of up to 20 atoms, of which 1 is left out, for moments that changed their sizes or directions. The k-meshes have 30 to 121 points.", "They are fitted to E = −Σ J e·e over pairs of unit vectors, so a positive J favours parallel spins. There are 7 couplings, out to 7.9 Å, which take in those of longer bonds. Of the couplings, 5 are too small to tell from none, and taken as none. The fit misses the energies by 58 meV per spin, where those energies span 300 meV per spin. The spins are Ce 1.0 μB, by the orders' net moments. Spin–orbit coupling is left out, and the functional describes the f moments of Ce badly, so what follows may be far from the truth.", "The chief couplings in meV, each with the first atom's number of such neighbours and how their spins lie: Ce–Ce −33.8 (6 at 7.41 Å, opposed), +37.7 (6 at 7.85 Å, parallel).", "All of one atom's couplings add up to: Ce +429 meV. In such a sum each counts as positive where it favours this order. In the model, parallel spins lie 203 meV per spin above this order, with the structure held.", "In the model this order is stable against every small turn, so no spiral, canting or other order lies lower.", "In a classical Monte Carlo (UppASD) it orders at 1460 K, against 1660 K in mean field. The Curie–Weiss temperature is +92 K for these classical spins.", "Magnons, by UppASD's linear spin-wave theory without anisotropy: their band is 1250 meV wide, and long waves travel at 440 km/s in the fastest direction and 350 in the slowest.", "The remaining notes are on the crystal's structure and ground state.", "The magnetic order is undecided, since the states that were compared may fill their orbitals differently."]}, "run_times": {"this_property": ["r²SCAN+rVV10 single point, 5 runs (spin-polarised): from 64 s (5 atoms, 121 k-points) to 2.9 min (10 atoms, 64 k-points) on 4 vCPUs (Intel Xeon), summing to 11 min.", "r²SCAN+rVV10 single point, 11 runs (spin-polarised): from 34 s (10 atoms, 60 k-points) to 6.8 min (20 atoms, 30 k-points) on 16 vCPUs, summing to 29 min.", "UppASD, classical Heisenberg Monte Carlo temperature scan with the model's ground state and spin waves (4 spins and 24 couplings per cell, supercells of some thousands of spins): 24 s on 16 vCPUs (AMD EPYC).", "Together these used 8.6 vCPU-hours."]}}